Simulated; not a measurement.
{"formula": "LiAl(PO4)(OH)", "space_group": "P-1", "property": "the electronic and static permittivities, Born charges and optical vibrations at Γ", "method": {"name": "the dielectric response, starting from the crystal as relaxed in HSE06+D3", "program": "our DFT code", "run_in": "HSE06+D3", "as_run": ["Our DFT code calculated the response to a field and the vibrations at Γ by perturbation theory in HSE06+D3, for the relaxed crystal. The force constants come from a coarser k-mesh than usual, and are corrected by the change that r²SCAN shows between the two."], "by_quantity": ["birefringence: HSE06+D3, of the electrons alone, at long wavelengths; in size", "refractive index: HSE06+D3, of the electrons alone, at long wavelengths"], "in_general": "Perturbation theory gives the electronic permittivity and, except in most magnets, the Born charges. Where it can't take the ground state's functional, another stands in. Harmonic vibrations give the ions' part. Against measurements, r²SCAN's electronic permittivity was typically 5% off (HSE06's 2%), at worst 31% high or 66% low, and the top frequency 3%. Across 120 crystals, r²SCAN's static permittivity was typically 4% off below 20, and 21% above. Our DFT code gives the electrons' response and force constants. A repeat uses VASP. Our own scripts take slopes where runs give only forces or Berry phases, impose symmetry and sum rules, find the modes, and apply Gonze and Lee's formulas."}, "notes": ["Our DFT code calculated the response to a field and the vibrations at Γ by perturbation theory in HSE06+D3, for the relaxed crystal. The force constants come from a coarser k-mesh than usual, and are corrected by the change that r²SCAN shows between the two."], "values": {"electronic_permittivity": 2.61, "static_permittivity": 6.8, "refractive_index": 1.615, "birefringence": 0.029, "lowest_optical_vibration_at_Γ_in_cm⁻¹": 146, "highest_vibration_at_Γ_without_the_longitudinal_shift_in_cm⁻¹": 3598, "highest_vibration_at_Γ_with_the_longitudinal_shift_in_cm⁻¹": 3625}, "structure": {"cell": {"a": 4.984, "b": 5.155, "c": 6.979, "alpha": 106.59, "beta": 109.27, "gamma": 97.88}, "sites": [["Li", "2i", 0.2507, 0.6097, 0.1838], ["Al", "1a", 0, 0, 0], ["Al", "1b", 0, 0, 0.5], ["H", "2i", 0.3439, 0.0711, 0.3477], ["P", "2i", 0.3254, 0.6397, 0.767], ["O", "2i", 0.1181, 0.6705, 0.889], ["O", "2i", 0.1411, 0.9599, 0.2749], ["O", "2i", 0.2615, 0.7878, 0.6027], ["O", "2i", 0.3065, 0.3302, 0.6613], ["O", "2i", 0.3564, 0.2382, 0.0702]], "relaxed_in": "HSE06+D3", "starting_structure": "a measured one from the Crystallography Open Database"}, "notes_on_the_results": {"notes": ["Electronic permittivity ε∞, with the ions held: principal values of 2.57, 2.60 and 2.66, with a mean of 2.61. Well below the gap and above the vibrations, the mean gives a refractive index of 1.615, and the birefringence is 0.029.", "Born charges in e, as means over directions, with their range over an element's sites: Li +1.10, Al +3.12 to +3.23, H +0.56, P +3.47, O −1.72 to −1.49.", "Static permittivity, with the ions free and the cell held: principal values of 6.27, 6.75 and 7.32, with a mean of 6.78. Of the 4.17 that the ions add to the mean, 0.55 comes from the vibration at 464 cm⁻¹ (kinetic energy 44% O and 43% Al), 0.47 from that at 478 cm⁻¹ (61% O and 29% Al) and 0.38 from that at 384 cm⁻¹ (61% Al, 26% O and 11% Li). The lowest vibration that adds 0.1 or more is at 198 cm⁻¹ (72% O and 16% Li), and adds 0.17. The polar vibrations' mean frequency, weighted by what each adds and taken over inverse squares, is 386 cm⁻¹.", "Optical vibrations at Γ, without the longitudinal shift, run from 146 to 3598 cm⁻¹, and number 51. The lowest one's kinetic energy is 88% O and 10% P, and the highest one's 94% H. With the field that a long polar wave brings, the highest frequency in any direction is 3625 cm⁻¹."]}, "run_times": {"this_calculation": ["Our DFT code, HSE06+D3 DFPT Γ-point phonons with their ground state (18 atoms, 36 k-points): 11 min on 16 vCPUs (AMD EPYC).", "Our DFT code, r²SCAN DFPT Γ-point phonons with their ground state, 2 runs (18 atoms): 14 s (36 k-points) and 26 s (72 k-points) on 16 vCPUs (Intel Xeon).", "Our DFT code, HSE06 single point (18 atoms, 18 k-points): 25 s on 16 vCPUs (AMD EPYC).", "Our DFT code, HSE06 DFPT permittivity and Born charges with their ground state (18 atoms, 18 k-points): 3.7 min on 16 vCPUs (AMD EPYC).", "Together these used 4.2 vCPU-hours."]}}